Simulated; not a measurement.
{"material": "amorphous Hf₅₂Al₄₈ oxide", "nominal_atomic_percent": {"Al": 17.39, "Hf": 18.84, "O": 63.77}, "how_its_cells_were_made": "The learned potential PET-MAD-S 1.6 cooled 6 melts of about 101 atoms (starting temperature 4100 to 4400 K) at 90 to 97 K/ps, with its pressure corrected to DFT's, to 45% of their starting temperature, and then to 300 K in a few ps. VASP, in r²SCAN+rVV10 without spin, then relaxed each glass's atoms and volume at 0 K. Springs kept the hot anions from pairing. So fast a quench leaves more disorder than a real glass has, and the composition may really crystallise or unmix.", "cell": "Number 6 of 6. One cell's values scatter about the glass's.", "atoms_in_the_cell": {"Al": 18, "Hf": 19, "O": 65}, "structure": {"method": "A learned potential's quench, last relaxed in r²SCAN+rVV10 by our DFT code.", "cubic_cell_side_angstrom": 10.466, "positions_angstrom": {"Al": [[8.43, 8.88, 3.9], [10.47, 4.77, 7.36], [0.44, 7.11, 9.05], [0.33, 9.9, 7.07], [4.58, 10.0, 7.22], [3.51, 6.75, 9.86], [0.73, 0.09, 4.45], [5.5, 8.99, 4.58], [3.56, 6.44, 4.59], [0.54, 7.53, 5.74], [7.9, 0.75, 5.01], [8.55, 3.58, 9.51], [1.31, 6.15, 3.2], [8.55, 6.24, 10.34], [1.11, 1.39, 1.64], [9.6, 4.0, 1.97], [5.0, 1.95, 8.2], [4.15, 3.82, 6.45]], "Hf": [[1.41, 4.16, 10.42], [5.91, 8.62, 9.83], [7.85, 0.77, 8.39], [6.14, 6.78, 2.17], [3.64, 4.77, 2.02], [2.66, 9.72, 9.6], [7.33, 3.58, 6.62], [6.81, 3.36, 2.76], [8.71, 5.9, 4.34], [4.65, 1.61, 4.47], [1.32, 3.31, 4.53], [5.44, 4.4, 9.61], [3.31, 9.0, 2.19], [8.24, 0.72, 1.17], [1.86, 2.0, 7.57], [5.52, 6.61, 6.98], [0.04, 8.73, 1.68], [4.32, 1.55, 1.18], [8.52, 7.73, 7.15]], "O": [[4.7, 7.71, 5.45], [8.72, 1.85, 9.91], [6.79, 2.68, 8.5], [7.4, 10.05, 10.06], [8.08, 1.67, 6.46], [8.04, 5.11, 2.36], [2.94, 3.08, 1.26], [6.41, 1.66, 1.47], [6.68, 1.65, 4.1], [0.49, 3.0, 1.38], [1.18, 1.6, 3.49], [0.74, 1.07, 6.11], [4.83, 2.44, 9.92], [1.63, 5.52, 1.52], [7.59, 4.12, 4.67], [8.99, 3.9, 7.81], [5.95, 0.37, 7.93], [5.61, 4.75, 1.23], [3.41, 5.04, 10.26], [2.52, 4.67, 3.74], [7.12, 9.58, 4.95], [10.27, 0.3, 1.17], [2.91, 7.19, 3.0], [10.04, 7.45, 0.16], [9.37, 0.05, 4.31], [1.02, 3.66, 6.47], [7.37, 4.85, 9.87], [5.43, 2.54, 6.27], [7.14, 7.3, 0.41], [4.54, 10.01, 0.29], [8.99, 6.58, 8.65], [10.34, 4.57, 3.6], [8.49, 9.34, 2.17], [3.97, 0.41, 2.96], [7.48, 7.33, 3.56], [9.62, 4.65, 0.21], [10.28, 7.16, 3.01], [0.22, 8.01, 7.49], [2.18, 7.63, 9.17], [9.0, 9.84, 7.45], [0.89, 5.4, 8.75], [1.75, 6.57, 5.0], [9.28, 7.95, 5.19], [0.98, 2.72, 9.11], [3.99, 5.47, 6.03], [3.12, 2.65, 5.39], [8.6, 2.54, 2.25], [2.43, 0.75, 0.62], [5.8, 4.66, 7.47], [4.94, 5.76, 3.44], [9.94, 5.9, 6.11], [7.33, 6.32, 6.14], [1.9, 8.74, 0.77], [3.58, 3.27, 7.97], [4.45, 7.51, 0.74], [1.09, 9.22, 5.6], [4.24, 8.8, 8.43], [5.29, 8.57, 2.9], [4.74, 3.01, 2.99], [1.21, 0.02, 8.47], [5.04, 6.45, 8.99], [3.54, 0.78, 7.94], [1.42, 9.58, 3.05], [4.61, 10.26, 5.49], [6.69, 8.18, 7.91]]}}, "density": {"method": "The volume that VASP's r²SCAN+rVV10 gave after the learned potential's quench.", "known_error": "It was 4% from the measured density (root mean square) in 45 oxide glasses and dense films.", "g_per_cm3": 7.12}, "thermal_conductivity": {"method": "Calculated by the harmonic theory of Allen and Feldman, in r²SCAN+rVV10 without spin, by our plane-wave PAW DFT code. That relaxed the cell's atoms again at its volume, to 0.003 eV/Å, and found its force constants by perturbation theory, at 500 eV and Γ. They were interpolated to 4×4×4 wavevectors, with the long-ranged forces of the Born charges. A mode's diffusivity sums its couplings to the others by the heat flux, and we gave that sum's delta function a Gaussian's standard deviation of 1.3 meV, which is four spacings of the lower half of the modes. The modes have Bose–Einstein statistics, and the structure is frozen at every temperature. Anharmonicity, the long free paths of sound waves, any electrons' heat and a film's interfaces are left out.", "known_error": "It usually reads low, and it failed its check on films. For about 55 bulk oxide glasses at room temperature, it gave a median 0.8 of the measured value, and 0.65 to 1.1 for eight in ten. About a quarter of those were measured as diffusivities, which we multiplied by our own heat capacities. For 19 oxide and nitride films the median was 0.8 too, but that range was 0.5 to 1.6, and it predicted the changes between one laboratory's films no better than assuming none. In–Zn and In–Ga–Zn oxides read 0.45 to 0.75, and no oxide of Hf or Zr could be checked. Other temperatures are nearly unchecked, and the cold values can be much lower still, as Si₃N₄'s was at 100 K.", "at_300_k_w_per_m_k": 0.974, "along_x_y_and_z_at_300_k_w_per_m_k": [0.961, 0.991, 0.97], "by_temperature_w_per_m_k": {"100 K": 0.4, "150 K": 0.6, "200 K": 0.762, "250 K": 0.884, "300 K": 0.974, "400 K": 1.09, "500 K": 1.15, "600 K": 1.19}}, "dielectric_response": {"method": "Perturbation theory in r²SCAN+rVV10 by our DFT code, on a shifted 2×2×2 mesh, with the ions' part from the harmonic modes at Γ. One soft mode can dominate that part in a cell.", "known_error": "These weren't themselves checked against measurements. In 356 oxide cells both constants were a median 2% above those of a method in VASP, whose static constant erred by about 25% against measured oxides. That one was 1.6 to 1.8 times too high for five of nine films with much La or Zr, and only 0.4 to 0.6 of the four highest measured constants, those of Nb₂O₅, SrTa₂O₆, LaLuO₃ and a bismuth borate.", "electronic_dielectric_constant": 3.77, "static_dielectric_constant": 15.2, "mean_born_charges_e": {"Al": 3.0, "Hf": 4.77, "O": -2.22}}, "run_times": ["r²SCAN+rVV10 relaxation, perturbation theory with a field and Allen–Feldman sums in our DFT code (102 atoms): 610 s on 16 vCPUs (AMD EPYC)."]}